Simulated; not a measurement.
{"material": "Al₀.₁₂₅Ga₀.₈₇₅N/Al₀.₃₁₂₅Ga₀.₆₈₇₅N on GaN(0001)", "family": "junctions of wurtzite nitrides and oxides", "design": {"substrate": "GaN", "face": "0001", "first": "Al0.125Ga0.875N", "second": "Al0.3125Ga0.6875N"}, "junction": "Al₀.₁₂₅Ga₀.₈₇₅N/Al₀.₃₁₂₅Ga₀.₆₈₇₅N on GaN(0001)", "substrate": "GaN", "face": "0001", "method": "VASP. Each layer is strained to the substrate's lattice and relaxed in r²SCAN+rVV10. Its band edges are HSE06's, plus the shift that spin–orbit coupling gives the valence edge in r²SCAN. A superlattice of the two, relaxed in r²SCAN, lines them up. An alloy's conduction edge is the centre of its lowest unfolded valley.", "check_against_measurements": {"summary": "Against ten measured wurtzite junctions, all with GaN or ZnO as one side, changes in the barrier for holes were worse than predicting none. That comes from ScAlN on GaN, which missed a second-hand value (Jin et al., 2020, as quoted by Lonergan et al., 2026) by 0.79 eV. Our DFT code gives the same barrier within 0.01, and the cause is unchecked. Scandium was left out of these rules after that was seen. The other nine missed by 0.07 on average, where their measured barriers average only 0.11 and none is over 0.25, so they miss the bar too. Of four barriers for electrons, two came out at about half the measured value, and one at over twice it. Larger barriers are unchecked, and the gaps weren't scored.", "properties": {"barrier for electrons": {"bar": "missed, with only four measured junctions against the six needed, which were 0.18 eV off on barriers that average 0.33", "least_change_taken_as_resolved": "0.35 eV"}, "barrier for holes": {"bar": "missed, with an error in a change of 0.25 eV, or 0.09 without one junction with scandium, where predicting no change has 0.17 and the bar is half of that", "least_change_taken_as_resolved": "0.35 eV"}}, "failed": {"barrier for holes, counting one junction with scandium, which was then left out of the family": "an error in a change of 0.25 eV, against a bar of 0.09 and 0.17 for predicting no change"}}, "limits": "The atoms are at rest and the interfaces abrupt. Each layer is taken as coherent and uniform, whether or not it could be grown so. This method's gaps are mostly too small, by up to about 0.3 eV in cubic III–V compounds, 0.5 in cubic II–VI ones and 0.9 in ZnO, so it can close a narrow gap that is really open. On this polar face the layers' polarisation gives them fields. The barriers are the steps at the interfaces, without those. An alloy's small cell can split its top valence bands without any strain, which lifts its valence edge. The small cell also mixes the valleys, so the conduction edge can lie 0.3 eV above the cell's lowest level, and is then uncertain by about 0.1. The line-up is the mean over two cuts of the alloy's cell, of which the first is shown.", "definition": "A barrier is the step in energy that a carrier meets in passing from the first layer into the second, as the mean of the superlattice's two interfaces. For electrons it is the second layer's conduction edge less the first's, and for holes the first layer's valence edge less the second's.", "barriers_eV": {"HSE06": {"electrons": 0.206, "holes": 0.123}, "HSE06 with spin–orbit coupling": {"electrons": 0.206, "holes": 0.123}}, "alignment_as_calculated": "of type I, with both carriers in the first layer, though its smaller barrier is near enough to zero for the method's error to change the type", "fields_along_0001_in_the_superlattices_layers_MV_per_cm": [-1.0, 0.7], "first_layer": {"material": "Al0.125Ga0.875N", "cell": "one special quasirandom structure of 32 atoms", "unstrained_a_by_Vegards_law_A": 3.172, "mean_strain_in_plane_percent": 0.32, "strain_along_growth_axis_percent": -0.09, "mean_tensile_stress_in_plane_GPa": 1.6, "mean_bond_lengths_A": {"Al–N": 1.899, "Ga–N": 1.949}, "band_gap_eV": {"HSE06": 3.467, "HSE06 with spin–orbit coupling": 3.466}, "HSE06_valleys_above_conduction_edge_eV": {"Γ": [0.0], "U": [2.03, 2.03, 2.03], "K": [2.87], "M": [2.89, 2.9, 2.89]}, "r2SCAN_splitting_of_top_two_valence_bands_by_strain_and_the_cells_low_symmetry_eV": 0.006, "structure_before_relaxing": {"cell_A": [[6.364, 0.0, 0.0], [-3.182, 5.511, 0.0], [0.0, 0.0, 10.291]], "symbols": ["Al", "N", "Ga", "N", "Ga", "N", "Ga", "N", "Ga", "N", "Al", "N", "Ga", "N", "Ga", "N", "Ga", "N", "Ga", "N", "Ga", "N", "Ga", "N", "Ga", "N", "Ga", "N", "Ga", "N", "Ga", "N"], "positions_A": [[0.0, 1.837, 1.286], [0.0, 1.837, 3.216], [1.591, 0.919, 3.859], [1.591, 0.919, 0.643], [0.0, 1.837, 6.432], [0.0, 1.837, 8.361], [1.591, 0.919, 9.004], [1.591, 0.919, 5.788], [-1.591, 4.593, 1.286], [-1.591, 4.593, 3.216], [0.0, 3.674, 3.859], [0.0, 3.674, 0.643], [-1.591, 4.593, 6.432], [-1.591, 4.593, 8.361], [0.0, 3.674, 9.004], [0.0, 3.674, 5.788], [3.182, 1.837, 1.286], [3.182, 1.837, 3.216], [4.773, 0.919, 3.859], [4.773, 0.919, 0.643], [3.182, 1.837, 6.432], [3.182, 1.837, 8.361], [4.773, 0.919, 9.004], [4.773, 0.919, 5.788], [1.591, 4.593, 1.286], [1.591, 4.593, 3.216], [3.182, 3.674, 3.859], [3.182, 3.674, 0.643], [1.591, 4.593, 6.432], [1.591, 4.593, 8.361], [3.182, 3.674, 9.004], [3.182, 3.674, 5.788]]}, "structure_after_relaxing": {"cell_A": [[6.364, 0.0, 0.0], [-3.182, 5.511, 0.0], [0.0, 0.0, 10.3]], "symbols": ["Al", "N", "Ga", "N", "Ga", "N", "Ga", "N", "Ga", "N", "Al", "N", "Ga", "N", "Ga", "N", "Ga", "N", "Ga", "N", "Ga", "N", "Ga", "N", "Ga", "N", "Ga", "N", "Ga", "N", "Ga", "N"], "positions_A": [[0.0, 1.84, 1.289], [-0.0, 1.879, 3.19], [1.584, 0.922, 3.846], [1.553, 0.937, 0.676], [0.0, 1.844, 6.422], [-0.0, 1.839, 8.37], [1.587, 0.919, 9.016], [1.589, 0.919, 5.796], [-1.587, 4.592, 1.289], [-1.556, 4.574, 3.244], [-0.0, 3.668, 3.84], [0.0, 3.633, 0.67], [-1.582, 4.589, 6.421], [-1.586, 4.593, 8.376], [-0.0, 3.671, 9.018], [-0.0, 3.671, 5.739], [3.182, 1.836, 1.28], [3.182, 1.838, 3.225], [4.78, 0.922, 3.846], [4.811, 0.937, 0.676], [3.182, 1.835, 6.431], [3.182, 1.834, 8.385], [4.777, 0.919, 9.016], [4.775, 0.919, 5.796], [1.587, 4.592, 1.289], [1.556, 4.574, 3.244], [3.182, 3.676, 3.855], [3.182, 3.677, 0.654], [1.582, 4.589, 6.421], [1.586, 4.593, 8.376], [3.182, 3.676, 9.005], [3.182, 3.674, 5.805]]}}, "second_layer": {"material": "Al0.3125Ga0.6875N", "cell": "one special quasirandom structure of 32 atoms", "unstrained_a_by_Vegards_law_A": 3.157, "mean_strain_in_plane_percent": 0.79, "strain_along_growth_axis_percent": -0.25, "mean_tensile_stress_in_plane_GPa": 3.8, "mean_bond_lengths_A": {"Al–N": 1.904, "Ga–N": 1.953}, "band_gap_eV": {"HSE06": 3.796, "HSE06 with spin–orbit coupling": 3.795}, "HSE06_valleys_above_conduction_edge_eV": {"Γ": [0.0], "U": [1.82, 1.82, 1.81], "K": [2.54], "M": [2.58, 2.58, 2.59]}, "r2SCAN_splitting_of_top_two_valence_bands_by_strain_and_the_cells_low_symmetry_eV": 0.028, "structure_before_relaxing": {"cell_A": [[6.364, 0.0, 0.0], [-3.182, 5.511, 0.0], [0.0, 0.0, 10.182]], "symbols": ["Al", "N", "Ga", "N", "Al", "N", "Ga", "N", "Al", "N", "Ga", "N", "Ga", "N", "Ga", "N", "Ga", "N", "Al", "N", "Ga", "N", "Ga", "N", "Al", "N", "Ga", "N", "Ga", "N", "Ga", "N"], "positions_A": [[0.0, 1.837, 1.273], [0.0, 1.837, 3.182], [1.591, 0.919, 3.818], [1.591, 0.919, 0.636], [0.0, 1.837, 6.364], [0.0, 1.837, 8.273], [1.591, 0.919, 8.909], [1.591, 0.919, 5.727], [-1.591, 4.593, 1.273], [-1.591, 4.593, 3.182], [0.0, 3.674, 3.818], [0.0, 3.674, 0.636], [-1.591, 4.593, 6.364], [-1.591, 4.593, 8.273], [0.0, 3.674, 8.909], [0.0, 3.674, 5.727], [3.182, 1.837, 1.273], [3.182, 1.837, 3.182], [4.773, 0.919, 3.818], [4.773, 0.919, 0.636], [3.182, 1.837, 6.364], [3.182, 1.837, 8.273], [4.773, 0.919, 8.909], [4.773, 0.919, 5.727], [1.591, 4.593, 1.273], [1.591, 4.593, 3.182], [3.182, 3.674, 3.818], [3.182, 3.674, 0.636], [1.591, 4.593, 6.364], [1.591, 4.593, 8.273], [3.182, 3.674, 8.909], [3.182, 3.674, 5.727]]}, "structure_after_relaxing": {"cell_A": [[6.364, 0.0, 0.0], [-3.182, 5.511, 0.0], [0.0, 0.0, 10.204]], "symbols": ["Al", "N", "Ga", "N", "Al", "N", "Ga", "N", "Al", "N", "Ga", "N", "Ga", "N", "Ga", "N", "Ga", "N", "Al", "N", "Ga", "N", "Ga", "N", "Al", "N", "Ga", "N", "Ga", "N", "Ga", "N"], "positions_A": [[-0.003, 1.836, 1.273], [-0.037, 1.817, 3.164], [1.582, 0.918, 3.806], [1.553, 0.902, 0.685], [-0.005, 1.835, 6.351], [-0.003, 1.839, 8.25], [1.581, 0.923, 8.928], [1.556, 0.937, 5.763], [-1.589, 4.593, 1.259], [-1.589, 4.595, 3.149], [-0.0, 3.672, 3.796], [0.002, 3.67, 0.707], [-1.587, 4.592, 6.366], [-1.588, 4.591, 8.317], [0.002, 3.665, 8.939], [0.001, 3.634, 5.753], [3.185, 1.833, 1.273], [3.216, 1.814, 3.225], [4.781, 0.917, 3.802], [4.812, 0.899, 0.68], [3.189, 1.832, 6.354], [3.184, 1.836, 8.313], [4.782, 0.921, 8.93], [4.812, 0.937, 5.706], [1.589, 4.596, 1.271], [1.587, 4.636, 3.169], [3.181, 3.681, 3.795], [3.179, 3.713, 0.695], [1.589, 4.599, 6.356], [1.588, 4.593, 8.307], [3.18, 3.676, 8.939], [3.183, 3.677, 5.742]]}}, "superlattice_before_relaxing": {"cell_A": [[6.364, 0.0, 0.0], [-3.182, 5.511, 0.0], [0.0, 0.0, 30.757]], "symbols": ["Al", "N", "Ga", "N", "Ga", "N", "Ga", "N", "Ga", "N", "Al", "N", "Ga", "N", "Ga", "N", "Ga", "N", "Ga", "N", "Ga", "N", "Ga", "N", "Ga", "N", "Ga", "N", "Ga", "N", "Ga", "N", "Al", "N", "Ga", "N", "Ga", "N", "Al", "N", "Ga", "N", "Ga", "N", "Ga", "N", "Ga", "N", "Al", "N", "Ga", "N", "Al", "N", "Ga", "N", "Al", "N", "Ga", "N", "Ga", "N", "Ga", "N", "Ga", "N", "Al", "N", "Ga", "N", "Ga", "N", "Al", "N", "Ga", "N", "Ga", "N", "Ga", "N", "Al", "N", "Ga", "N", "Al", "N", "Ga", "N", "Ga", "N", "Al", "N", "Al", "N", "Ga", "N"], "positions_A": [[0.0, 1.84, 1.289], [0.0, 1.879, 3.19], [1.584, 0.922, 3.846], [1.553, 0.937, 0.676], [0.0, 1.844, 6.422], [0.0, 1.839, 8.37], [1.587, 0.919, 9.016], [1.589, 0.919, 5.796], [-1.587, 4.592, 1.289], [-1.556, 4.574, 3.244], [0.0, 3.668, 3.84], [0.0, 3.633, 0.67], [-1.582, 4.589, 6.421], [-1.586, 4.593, 8.376], [0.0, 3.671, 9.018], [0.0, 3.671, 5.739], [3.182, 1.836, 1.28], [3.182, 1.838, 3.225], [4.78, 0.922, 3.846], [4.811, 0.937, 0.676], [3.182, 1.835, 6.431], [3.182, 1.834, 8.385], [4.777, 0.919, 9.016], [4.775, 0.919, 5.796], [1.587, 4.592, 1.289], [1.556, 4.574, 3.244], [3.182, 3.676, 3.855], [3.182, 3.677, 0.654], [1.582, 4.589, 6.421], [1.586, 4.593, 8.376], [3.182, 3.676, 9.005], [3.182, 3.674, 5.805], [0.0, 1.84, 11.589], [0.0, 1.879, 13.49], [1.584, 0.922, 14.146], [1.553, 0.937, 10.976], [-1.587, 4.592, 11.59], [-1.556, 4.574, 13.545], [0.0, 3.668, 14.14], [0.0, 3.633, 10.97], [3.182, 1.836, 11.58], [3.182, 1.838, 13.525], [4.78, 0.922, 14.146], [4.811, 0.937, 10.976], [1.587, 4.592, 11.59], [1.556, 4.574, 13.545], [3.182, 3.676, 14.155], [3.182, 3.677, 10.955], [-0.003, 1.836, 16.723], [-0.037, 1.817, 18.615], [1.582, 0.918, 19.257], [1.553, 0.902, 16.136], [-0.005, 1.835, 21.801], [-0.003, 1.839, 23.7], [1.581, 0.923, 24.378], [1.556, 0.937, 21.213], [-1.589, 4.593, 16.71], [-1.589, 4.595, 18.599], [-0.0, 3.672, 19.246], [0.002, 3.67, 16.157], [-1.587, 4.592, 21.816], [-1.588, 4.591, 23.767], [0.002, 3.665, 24.389], [0.001, 3.634, 21.203], [3.185, 1.833, 16.723], [3.216, 1.814, 18.675], [4.781, 0.917, 19.253], [4.812, 0.899, 16.131], [3.189, 1.832, 21.804], [3.184, 1.836, 23.763], [4.782, 0.921, 24.38], [4.812, 0.937, 21.156], [1.589, 4.596, 16.721], [1.587, 4.636, 18.62], [3.181, 3.681, 19.245], [3.179, 3.713, 16.146], [1.589, 4.599, 21.806], [1.588, 4.593, 23.757], [3.18, 3.676, 24.39], [3.183, 3.677, 21.192], [-0.003, 1.836, 26.927], [-0.037, 1.817, 28.819], [1.582, 0.918, 29.461], [1.553, 0.902, 26.34], [-1.589, 4.593, 26.914], [-1.589, 4.595, 28.804], [-0.0, 3.672, 29.45], [0.002, 3.67, 26.361], [3.185, 1.833, 26.927], [3.216, 1.814, 28.879], [4.781, 0.917, 29.457], [4.812, 0.899, 26.335], [1.589, 4.596, 26.925], [1.587, 4.636, 28.824], [3.181, 3.681, 29.449], [3.179, 3.713, 26.35]]}, "superlattice_after_relaxing": {"cell_A": [[6.364, 0.0, 0.0], [-3.182, 5.511, 0.0], [0.0, 0.0, 30.757]], "symbols": ["Al", "N", "Ga", "N", "Ga", "N", "Ga", "N", "Ga", "N", "Al", "N", "Ga", "N", "Ga", "N", "Ga", "N", "Ga", "N", "Ga", "N", "Ga", "N", "Ga", "N", "Ga", "N", "Ga", "N", "Ga", "N", "Al", "N", "Ga", "N", "Ga", "N", "Al", "N", "Ga", "N", "Ga", "N", "Ga", "N", "Ga", "N", "Al", "N", "Ga", "N", "Al", "N", "Ga", "N", "Al", "N", "Ga", "N", "Ga", "N", "Ga", "N", "Ga", "N", "Al", "N", "Ga", "N", "Ga", "N", "Al", "N", "Ga", "N", "Ga", "N", "Ga", "N", "Al", "N", "Ga", "N", "Al", "N", "Ga", "N", "Ga", "N", "Al", "N", "Al", "N", "Ga", "N"], "positions_A": [[-0.005, 1.838, 1.275], [-0.003, 1.879, 3.182], [1.584, 0.924, 3.836], [1.552, 0.937, 0.678], [0.0, 1.844, 6.421], [-0.0, 1.839, 8.376], [1.586, 0.918, 9.024], [1.589, 0.92, 5.793], [-1.585, 4.592, 1.287], [-1.556, 4.573, 3.244], [0.0, 3.668, 3.835], [0.001, 3.634, 0.663], [-1.583, 4.59, 6.417], [-1.587, 4.593, 8.38], [-0.001, 3.671, 9.023], [0.001, 3.671, 5.738], [3.19, 1.833, 1.263], [3.185, 1.837, 3.215], [4.779, 0.922, 3.841], [4.816, 0.937, 0.622], [3.181, 1.835, 6.433], [3.181, 1.833, 8.394], [4.777, 0.918, 9.024], [4.774, 0.92, 5.797], [1.587, 4.599, 1.278], [1.555, 4.576, 3.238], [3.181, 3.676, 3.846], [3.183, 3.68, 0.657], [1.583, 4.589, 6.419], [1.586, 4.593, 8.382], [3.182, 3.676, 9.014], [3.181, 3.673, 5.802], [-0.0, 1.841, 11.602], [-0.0, 1.883, 13.507], [1.581, 0.922, 14.167], [1.552, 0.936, 10.992], [-1.587, 4.59, 11.607], [-1.554, 4.571, 13.57], [0.001, 3.667, 14.172], [-0.001, 3.632, 10.982], [3.181, 1.836, 11.596], [3.181, 1.838, 13.55], [4.782, 0.92, 14.162], [4.81, 0.937, 10.992], [1.585, 4.59, 11.604], [1.553, 4.571, 13.565], [3.18, 3.678, 14.18], [3.182, 3.677, 10.971], [-0.003, 1.842, 16.701], [-0.036, 1.819, 18.596], [1.581, 0.917, 19.243], [1.553, 0.902, 16.125], [-0.005, 1.835, 21.797], [-0.003, 1.839, 23.698], [1.582, 0.924, 24.383], [1.555, 0.937, 21.203], [-1.583, 4.59, 16.689], [-1.585, 4.594, 18.58], [0.0, 3.671, 19.237], [0.002, 3.669, 16.089], [-1.587, 4.592, 21.814], [-1.589, 4.591, 23.768], [0.002, 3.665, 24.392], [0.001, 3.634, 21.197], [3.185, 1.832, 16.713], [3.216, 1.814, 18.664], [4.782, 0.916, 19.238], [4.812, 0.898, 16.116], [3.19, 1.833, 21.795], [3.184, 1.836, 23.759], [4.781, 0.921, 24.384], [4.814, 0.937, 21.145], [1.583, 4.593, 16.699], [1.585, 4.635, 18.601], [3.182, 3.683, 19.228], [3.18, 3.713, 16.136], [1.59, 4.599, 21.799], [1.588, 4.594, 23.755], [3.179, 3.675, 24.394], [3.184, 3.678, 21.18], [-0.003, 1.837, 26.935], [-0.038, 1.817, 28.827], [1.579, 0.918, 29.475], [1.553, 0.903, 26.347], [-1.589, 4.593, 26.923], [-1.589, 4.596, 28.813], [-0.0, 3.671, 29.463], [0.002, 3.67, 26.366], [3.184, 1.834, 26.941], [3.216, 1.814, 28.895], [4.783, 0.917, 29.472], [4.81, 0.899, 26.341], [1.588, 4.597, 26.934], [1.587, 4.637, 28.833], [3.18, 3.684, 29.465], [3.179, 3.713, 26.356]]}, "run_times": ["r²SCAN+rVV10 relaxation of a strained layer in VASP, 2 runs (32 atoms): 610 to 1,412 s each on 16 vCPUs (AMD EPYC).", "r²SCAN and HSE06 levels of a strained layer in VASP, 2 runs (32 atoms): 1,461 to 2,691 s each on 16 vCPUs (AMD EPYC, Intel Xeon).", "r²SCAN levels of a strained layer, without and with spin–orbit coupling, in VASP, 2 runs (32 atoms): 455 to 847 s each on 16 vCPUs (AMD EPYC, Intel Xeon).", "r²SCAN relaxation of the superlattice in VASP, 2 runs (96 atoms): 1,483 to 1,790 s each on 60 vCPUs (AMD EPYC, Intel Xeon)."]}